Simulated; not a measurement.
{"formula": "MgMnIn4Se8", "space_group": "R3m", "property": "surface energy and work function", "of": {"face": "(1 0 -1 1)", "terminations": ["In, with Mg at 0.71 Å beneath it as cut", "In, with 4 Se at 0.95 Å beneath it as cut"]}, "method": {"name": "r²SCAN+rVV10 on a slab", "program": "dft", "known_error": "In our r²SCAN tests on four faces of Fe and Ni, work functions were 0.25 to 1.0 eV too low, and Fe's mean surface energy matched measurement; other magnets' are untested."}, "notes": ["The slab was started in the crystal's magnetic order, and no other was tried at the face.", "The surface stress is rough: in our test on one face of a metal, it went from 0.8 to 1.9 N/m with the mesh and the thickness.", "The moments are sizes, for each element's outermost atoms, however deep those lie. Each is within a sphere whose radius is about 0.4 of its atom's shortest bond, so a change in that bond at the face changes the value by that alone.", "The cut breaks 7.3 In–Se (2.61 to 2.79 Å) and 1.8 Mg–Se (2.56 Å) bonds per nm², for the two new faces together.", "The slab's two sides differ, so its energy and stress are their means, and any pair of numbers is in the order of the terminations.", "The slab is bare and stoichiometric. A learned potential (PET-OMat) chose its cut and starting positions, from which r²SCAN+rVV10 relaxed it, with its middle held. A reconstruction may have been missed, and no other thickness was tried.", "The remaining notes are on the crystal's structure and ground state.", "r²SCAN+rVV10 can give a metal moments that are too large, or that the real one lacks, and can choose the wrong order."], "caution": "Some of these results are doubtful; see the notes after them.", "values": {"mean_surface_energy_J_per_m2": 0.61, "work_function_eV": [4.92, 5.7], "mean_tensile_surface_stress_averaged_over_directions_N_per_m": 0.6, "outer_atoms_move_out_from_slab_middle_A": [{"In": 0.46}, {"In": -1.23}], "moment_within_spheres_of_topmost_atoms_μB": [{"Mn": 4.0}, {"Mn": 3.91}], "their_moment_within_spheres_in_the_crystal_μB": [{"Mn": 4.37}, {"Mn": 4.37}]}, "structure": {"cell": {"a": 7.992, "c": 19.365}, "sites": [["Mg", "3a", 0, 0, 0], ["Mn", "3a", 0, 0, 0.3754], ["In", "3a", 0, 0, 0.7613], ["In", "9b", 0.1622, 0.8378, 0.2149], ["Se", "3a", 0, 0, 0.1343], ["Se", "3a", 0, 0, 0.6241], ["Se", "9b", 0.1516, 0.8484, 0.4642], ["Se", "9b", 0.1771, 0.8229, 0.9624]], "relaxed_in": "r²SCAN+rVV10", "starting_structure": "a calculated one from the Alexandria database", "slab": {"atoms": 56, "thickness_A": 13.0, "surface_cell": {"a": 7.99, "b": 13.71, "gamma": 90.0}}}, "ground_state": {"method": "r²SCAN+rVV10", "program": "dft", "energy_above_hull_meV_per_atom": 15, "magnetic_order": "antiferromagnetic"}, "notes_on_the_results": {"notes": ["Relaxing moves In atoms by up to 1.2 Å, so the values are of a face that has rearranged, and may no longer end as it was cut.", "Another cut of this face gives 0.64 J/m², as the mean of its two sides.", "The remaining notes are on the crystal's structure and ground state.", "The ground state's bands, in r²SCAN+rVV10, touch or overlap only slightly, and that functional can close a real gap."]}, "run_times": {"this_property": ["The learned potential PET-OMat, first guess at the structure, which DFT may not use (28 atoms): 9 s on 4 vCPUs (AMD EPYC).", "The learned potential PET-OMat, screening and relaxations of candidate slabs, 3 runs (at most 96 atoms): from 1.8 min (1 face) to 2.7 min (7 faces) on 16 vCPUs (AMD EPYC), summing to 6.8 min.", "r²SCAN+rVV10 relaxation in a fixed cell, 6 runs (spin-polarised, cell with vacuum): from 69 s (28 atoms, 25 k-points, 5 steps) to 22 min (56 atoms, 15 k-points, 13 steps) on 16 vCPUs, summing to 59 min.", "r²SCAN+rVV10 single point, 10 runs (spin-polarised): from 3.0 min (28 atoms, 308 k-points) to 20 min (56 atoms, 168 k-points) on 16 vCPUs, summing to 68 min.", "r²SCAN+rVV10 single point with band energies, 2 runs (56 atoms, 28 k-points, bands at 14 k-points, spin-polarised, cell with vacuum): 5.6 to 11 min each on 16 vCPUs.", "Together these used 40 vCPU-hours.", "These runs were for 6 cuts of its faces together."]}}